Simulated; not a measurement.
{"formula": "MgZr4InN2", "space_group": "P-6m2", "property": "optical response and colour of a metal", "method": {"name": "r²SCAN", "program": "dft", "known_error": "In our tests on 21 metals, its reflectance near 633 nm missed the measured one by 4 percentage points in the median, but by 19 to 28 in copper, TiN and AuAl₂, and in an earlier test by 38 in VN."}, "notes": ["The spectrum is that of independent particles, without local fields or spin–orbit coupling. The free electrons' damping isn't calculated, but taken as 0.1 eV. The transitions between bands are smeared by 0.1 eV, and their lifetimes, which would smooth peaks and dips, are left out.", "A reflectance is a flat surface's at normal incidence, and the colour is that of its mirror reflection in daylight. They and ε are means over polarisations. The film is free-standing and has that mean ε, and the sunlight is AM1.5G. The sphere is far smaller than the wavelength, and a value for a range is a mean over photon energy.", "The lowest plasmon is taken as the first energy at which ε₁ rises through zero with an ε₂ under 2, or under 5 if that zero is sharp. The strongest peak of energy loss can lie far higher. Over 8 eV ε₁ often grazes zero, so the plasmon can be many eV wide, and another zero could have counted. Its energy hasn't been tested against measurement."], "structure": {"cell": {"a": 3.3, "c": 15.104}, "sites": [["Mg", "1a", 0, 0, 0], ["Zr", "2g", 0, 0, 0.336], ["Zr", "2h", "1/3", "2/3", 0.1733], ["In", "1d", "1/3", "2/3", 0.5], ["N", "2i", "2/3", "1/3", 0.2539]], "relaxed_in": "r²SCAN", "starting_structure": "a calculated one from the Open Quantum Materials Database"}, "values": {"unscreened_plasma_energy_of_free_electrons_eV": 2.82, "least_unscreened_plasma_energy_over_polarisations_eV": 2.4, "polarisation_of_plasmon_and_onset": "across c", "lowest_plasmon_eV": 14.27, "interband_onset_eV": null, "reflectance_percent": {"450 nm": 49, "550 nm": 51, "633 nm": 50, "650 nm": 50}, "permittivity_at_633_nm": {"ε1": 2.4, "ε2": 18}, "interband_ε2": {"0.5 eV": 52, "0.75 eV": 42, "1 eV": 32, "1.25 eV": 30, "1.5 eV": 22, "2 eV": 18, "3 eV": 12, "5 eV": 8.5}, "colour_CIELAB": {"L*": 77, "a*": -2, "b*": 1, "C*": 3}, "sunlight_absorbed_by_an_opaque_piece_percent": 45, "daylight_through_a_10_nm_film_percent": 24, "width_of_hyperbolic_range_eV": 0.0, "absorption_of_a_small_sphere_in_water_um2_per_um3": {"400 to 700 nm": 17, "700 to 1350 nm": 5.6}, "mean_interband_ε2_from_800_to_2500_nm": 35}, "ground_state": {"method": "r²SCAN", "program": "dft", "energy_above_hull_meV_per_atom": 49, "magnetic_order": "none"}, "notes_on_the_results": {"notes": ["The free electrons' plasma energy is 2.82 eV (3.0 across c and 2.4 along c). The plasmon is given for light polarised across c, where the crystal conducts best. That polarisation's ε₁ first rises through zero at 0.39 eV, but with an ε₂ of 52 that is too damped to count as a plasmon. The lowest zero that is sharp, or has little loss, is the plasmon at 14.27 eV.", "Up to 8 eV, the mean ε₂ of the transitions between bands has a local peak of 9.6 at 5.2 eV. For light polarised across c, the ε₂ of the transitions between bands is already over 1 at 0.3 eV, the lowest energy that is looked at, so no onset is given. A clear window, in which it stays under 1 just above the plasmon, is looked for only where the plasmon lies under 5 eV.", "At 633 nm, depending on the polarisation, it reflects 49% across c and 51% along c, a contrast of 2 points.", "The absorption of a small sphere of it in water has no strong, clear peak between 0.5 and 5 eV, but rises to 44 μm² per μm³ by 5 eV. The sphere's plasmon needs ε₁ near −3.5 and a small ε₂.", "From 1.21 eV to 1.74 eV, ε₁ is negative for one polarisation and positive for another, and that is the widest of several such stretches. But to count as hyperbolic it has to be larger in size than ε₂ in both, and no such range is 0.05 eV wide. Within that stretch it comes nearest at 1.48 eV, where ε is −4.5 + 24i across c and 5.2 + 20i along c."]}, "run_times": {"this_property": ["r²SCAN single point with independent-particle optics (8 atoms, 507 k-points, 105 bands, k·p interpolation between the k-points): 60 s on 4 vCPUs (AMD EPYC)."]}}